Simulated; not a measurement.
{"formula": "BaTeCl6", "space_group": "C2/m", "property": "effective masses", "method": {"name": "r²SCAN+rVV10 without spin–orbit coupling or phonons, as the bare bands' conductivity masses, averaged over each edge's carriers at 300 K", "program": "The DFT code and BoltzTraP2 26.3.1", "known_error": "In our tests against HSE06 with spin–orbit coupling, r²SCAN's mean masses were 8% off for the electrons of 12 semiconductors and 13% off for the holes of nine, which were mostly too light."}, "notes": ["A carrier's mass is the harmonic mean over directions.", "The distance to the next band is the least at one k-point, among the states within 0.1 eV of the edge.", "Spin–orbit coupling on its heavy atoms can change the masses markedly.", "Coordinates of k are in the reciprocal axes of the conventional cell.", "The remaining notes are on the crystal's structure and ground state.", "The gap of a halide in r²SCAN+rVV10 is typically 25 to 35% too narrow, by our tests.", "With spin–orbit coupling a gap in r²SCAN+rVV10 is usually too narrow, so it needn't be nearer the real one than the gap without."], "caution": "The crystal's structure or ground state is in some doubt; see the notes after the results.", "structure": {"cell": {"a": 7.923, "b": 9.616, "c": 6.127, "beta": 104.57}, "sites": [["Ba", "2a", 0, 0, 0], ["Te", "2d", 0, 0.5, 0.5], ["Cl", "4i", 0.1995, 0, 0.5756], ["Cl", "8j", 0.1245, 0.3203, 0.8007]], "relaxed_in": "r²SCAN+rVV10", "starting_structure": "a calculated one from the Alexandria database"}, "values": {"electron_mass_mₑ": 0.57, "electron_masses_by_direction_mₑ": {"at 14° from [101]": 0.38, "along b": 0.6, "along [10−1]": 1.1}, "electron_density_of_states_mass_mₑ": 1.1, "effective_density_of_conduction_states_at_300_K_per_cm3": 3e+19, "conduction_bottom_at": "zone-boundary point k = (0, 0, 0.5)", "distance_to_the_next_conduction_band_eV": 0.14, "hole_mass_mₑ": 0.52, "hole_masses_by_direction_mₑ": {"at 11° from [101]": 0.37, "along b": 0.57, "at 4° from [10−1]": 0.75}, "hole_density_of_states_mass_mₑ": 0.81, "effective_density_of_valence_states_at_300_K_per_cm3": 1.8e+19, "valence_top_at": "near k = (0.53, 0, 0.26)", "distance_to_the_next_valence_band_eV": 1.03}, "ground_state": {"method": "r²SCAN+rVV10", "program": "dft", "energy_above_hull_meV_per_atom": 66, "magnetic_order": "none"}, "notes_on_the_results": {"notes": ["The remaining notes are on the crystal's structure and ground state.", "The crystal's strongest bonds, judged by their lengths, formed layers before its relaxation, and now form a three-dimensional network."]}, "run_times": {"this_property": ["r²SCAN+rVV10 single point with band energies, 5 runs (8 atoms, 40 k-points): from 4 s (bands at 89 k-points) to 20 s (bands at 320 k-points) on 16 vCPUs, summing to 56 s.", "r²SCAN+rVV10 single point with band energies (8 atoms, 40 k-points, bands at 1 k-point): 9 s on 4 vCPUs (Intel Xeon).", "BoltzTraP2, band interpolation and Boltzmann transport (8 atoms, 3 bands, 606 irreducible k-points): 8 s on 4 vCPUs (AMD EPYC).", "Together these used 16 vCPU-minutes."]}}